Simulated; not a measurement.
{"formula": "Sr2Co2O5", "space_group": "Ima2", "property": "pair of antisites", "of": {"defect": "Co and Sr on each other's sites", "charge": 0}, "method": {"name": "r²SCAN+U (U = 2.3 eV on Co) supercell, relaxed in a fixed cell", "program": "dft", "known_error": "It wasn't checked against measurement; in our tests larger cells changed it by up to 0.52 eV, and may change it by more where the two atoms aren't neighbours or leave their sites."}, "notes": ["An element's sites are numbered in the order in which the structure lists them.", "The remaining notes are on the crystal's structure and ground state.", "A real form can lie above another if it is made at high pressure or temperature. DFT can also misrank two forms, as r²SCAN puts rutile above anatase, and hcp Co above bcc.", "r²SCAN+U can choose the wrong magnetic order, or give one to a crystal that really has none."], "caution": "Some of these results are doubtful; see the notes after them.", "structure": {"cell": {"a": 16.098, "b": 5.471, "c": 5.367}, "sites": [["Sr", "8c", 0.1098, 0.0094, 0], ["Co", "4a", 0, 0, 0.4979], ["Co", "4b", 0.25, 0.5624, 0.0355], ["O", "4b", 0.25, 0.6185, 0.3901], ["O", "8c", 0.0043, 0.7486, 0.2494], ["O", "8c", 0.1436, 0.0312, 0.4877]], "relaxed_in": "r²SCAN+U (U = 2.3 eV on Co)", "starting_structure": "a measured one from the Crystallography Open Database"}, "values": {"energy_to_exchange_two_nearby_atoms_eV": null}, "ground_state": {"method": "r²SCAN+U", "program": "dft", "energy_above_hull_meV_per_atom": 28, "magnetic_order": "ferrimagnetic", "kind_of_order_is_decided_in_this_method": false}, "notes_on_the_results": {"notes": ["Those differ slightly, which adds to the error of any difference between the runs, and can by itself fail a check.", "Its energy isn't settled. It changes the moments of atoms over 5.2 Å away by up to 0.6 μB, so the supercell has left the crystal's magnetic state. In a supercell of 90 atoms that repeats every 11.7 Å, the calculation gave 2.47 eV for the exchange of Co2–Sr (3.33 Å). The swap is set against the supercell relaxed without it, which lies 0.10 eV under the undistorted crystal. The cell's net moment changed by −9.59 μB. A lone swap's energy in this crystal may be very different, so nothing here counts as a value. A learned potential (PET-OMat) gave DFT its first guess.", "The remaining notes are on the crystal's structure and ground state.", "Another structure of this formula, one from the Materials Project in space group Pnma, lies 26 meV per atom below the crystal.", "The magnetic order is undecided, since the lowest states are too close to rank with confidence.", "The crystal comes out as a metal with its U, which suits insulators: a U favours moments, and an order of charges or orbitals that would open a gap can be missed."]}, "run_times": {"this_property": ["The learned potential PET-OMat, relaxations of a supercell with an antisite pair (90 atoms, 7 defect positions): 1.9 min on 16 vCPUs (AMD EPYC).", "r²SCAN+U relaxation in a fixed cell, 12 runs (90 atoms, 16 k-points, spin-polarised): from 10 min (9 steps) to 21 min (18 steps) on 16 vCPUs (AMD EPYC), summing to 3.0 h.", "r²SCAN+U single point, 10 runs (spin-polarised): from 1.9 min (18 atoms, 625 k-points) to 14 min (90 atoms, 16 k-points) on 16 vCPUs, summing to 73 min.", "r²SCAN+U single point (18 atoms, 80 k-points, spin-polarised): 75 s on 4 vCPUs (AMD EPYC).", "r²SCAN+U single point, 3 runs (90 atoms, 5×5×5 k-mesh, spin-polarised): 18 to 38 min each on 32 vCPUs (AMD EPYC), summing to 91 min.", "r²SCAN+U relaxation in a fixed cell, with its SCF unconverged (90 atoms, 16 k-points, spin-polarised): 36 min on 16 vCPUs (AMD EPYC).", "r²SCAN+U relaxation in a fixed cell (90 atoms, 16 k-points, spin-polarised, 11 steps): 2.1 h on 32 vCPUs (AMD EPYC).", "r²SCAN+U single point, with its SCF unconverged (90 atoms, 16 k-points, spin-polarised): 38 min on 16 vCPUs (AMD EPYC).", "r²SCAN+U single point (90 atoms, 16 k-points, spin-polarised): 43 min on 32 vCPUs (Intel Xeon).", "Together these used 229 vCPU-hours.", "Its runs, timed or not, include those on the perfect crystal."]}}